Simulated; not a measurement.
{"formula": "Hf3TiV8", "space_group": "Cm", "property": "electric field gradients and quadrupole couplings", "method": {"name": "r²SCAN", "program": "dft", "known_error": "In our tests on 74 crystals, none a known magnet or with a U, 83 quadrupole couplings lay typically 10% from the measured ones, but small ones can be far off, and in four salts with nearly degenerate d orbitals Fe's Mössbauer splittings were mostly 1.6 to 3 times too large."}, "notes": ["The gradients are for atoms at rest. Vzz is the tensor's principal value of largest size. A coupling is the size of eQVzz/h, for the isotope's tabulated quadrupole moment Q (Stone, IAEA, INDC(NDS)-0833, 2021). A site's number counts its element's sites in the structure's order.", "Spin–orbit coupling is left out, which can move the gradients at and beside Hf. In our tests it moved some heavy elements' by next to nothing, and Bi's in Bi₂Se₃ by over half.", "The gradients are those of the magnetic state, whose order, uneven filling of the orbitals or slight distortion can give a site a gradient or an asymmetry that the structure's symmetry forbids. Where it makes a site's atoms differ, the largest is given. An NQR line leaves out the hyperfine field of that order, which would split it.", "The remaining notes are on the crystal's structure and ground state.", "r²SCAN can give a metal moments that are too large, or that the real one lacks, and can choose the wrong order."], "caution": "Some of these results are doubtful; see the notes after them.", "structure": {"cell": {"a": 8.932, "b": 5.234, "c": 8.841, "beta": 109.11}, "sites": [["Hf", "2a", 0, 0, 0], ["Hf", "2a", 0.1116, 0, 0.3783], ["Hf", "2a", 0.4862, 0, 0.5104], ["Ti", "2a", 0.6219, 0, 0.8808], ["V", "2a", 0.0488, 0, 0.6833], ["V", "2a", 0.326, 0, 0.9381], ["V", "2a", 0.5545, 0, 0.1788], ["V", "2a", 0.7957, 0, 0.4434], ["V", "4b", 0.2939, 0.2635, 0.7026], ["V", "4b", 0.3044, 0.2476, 0.189]], "relaxed_in": "r²SCAN", "starting_structure": "a calculated one from the Materials Project"}, "values": {"sites": {"Hf1": {"Vzz_1e21_V_per_m2": 9.27, "asymmetry": 0.66, "isotope": "177Hf", "quadrupole_coupling_size_MHz": 755, "highest_NQR_line_MHz": 154}, "Hf2": {"Vzz_1e21_V_per_m2": 5.1, "asymmetry": 0.57, "isotope": "177Hf", "quadrupole_coupling_size_MHz": 416, "highest_NQR_line_MHz": 86.1}, "Hf3": {"Vzz_1e21_V_per_m2": 8.02, "asymmetry": 0.78, "isotope": "177Hf", "quadrupole_coupling_size_MHz": 654, "highest_NQR_line_MHz": 131}, "Ti": {"Vzz_1e21_V_per_m2": -2.81, "asymmetry": 0.22, "isotope": "49Ti", "quadrupole_coupling_size_MHz": 16.8, "highest_NQR_line_MHz": 3.58}, "V1": {"Vzz_1e21_V_per_m2": 1.46, "asymmetry": 0.42, "Vzz_axis": "at 41° to its shortest bond (to V)", "isotope": "51V", "quadrupole_coupling_size_MHz": 1.83, "highest_NQR_line_MHz": 0.385}, "V2": {"Vzz_1e21_V_per_m2": 4.67, "asymmetry": 0.11, "Vzz_axis": "at 36° to its shortest bond (to V)", "isotope": "51V", "quadrupole_coupling_size_MHz": 5.87, "highest_NQR_line_MHz": 1.26}, "V3": {"Vzz_1e21_V_per_m2": 4.12, "asymmetry": 0.03, "Vzz_axis": "at 15° to its shortest bond (to V)", "isotope": "51V", "quadrupole_coupling_size_MHz": 5.18, "highest_NQR_line_MHz": 1.11}, "V4": {"Vzz_1e21_V_per_m2": 1.15, "asymmetry": 0.08, "Vzz_axis": "towards a neighbouring V", "isotope": "51V", "quadrupole_coupling_size_MHz": 1.45, "highest_NQR_line_MHz": 0.31}, "V5": {"Vzz_1e21_V_per_m2": 3.01, "asymmetry": 0.12, "Vzz_axis": "at 19° to its shortest bond (to V)", "isotope": "51V", "quadrupole_coupling_size_MHz": 3.79, "highest_NQR_line_MHz": 0.81}, "V6": {"Vzz_1e21_V_per_m2": -1.25, "asymmetry": 0.66, "Vzz_axis": "at 22° to its shortest bond (to V)", "isotope": "51V", "quadrupole_coupling_size_MHz": 1.58, "highest_NQR_line_MHz": 0.322}}}, "ground_state": {"method": "r²SCAN", "program": "dft", "energy_above_hull_meV_per_atom": 56, "magnetic_order": "ferrimagnetic", "kind_of_order_is_decided_in_this_method": false}, "notes_on_the_results": {"notes": ["By Löwdin's projections, V2's d orbitals hold 4.09 electrons, and dxy + dx²−y² − (dxz + dyz)/2 − dz² is −0.16, with z along the axis of Vzz; V3's d orbitals hold 4.05 electrons, and dxy + dx²−y² − (dxz + dyz)/2 − dz² is −0.11, with z along the axis of Vzz; V5's d orbitals hold 4.04 electrons, and dxy + dx²−y² − (dxz + dyz)/2 − dz² is −0.10, with z along the axis of Vzz. These counts move charge from anions to cations, so they compare only between sites with like neighbours, and to about 0.03 electron. A positive imbalance makes Vzz more positive, but uneven p orbitals, which aren't counted, often outweigh it.", "At Hf1, Hf2, Hf3 and Ti, a coarser mesh of k-points may change the gradient by up to a quarter, or by 0.04 × 10²¹ V/m² where it is small.", "The remaining notes are on the crystal's structure and ground state.", "The crystal's relaxation began in space group R3m with 12 atoms in the primitive cell, and didn't keep that symmetry.", "The magnetic order is undecided, since the lowest states are too close to rank with confidence."]}, "run_times": {"this_property": ["r²SCAN single point with electric field gradients, 2 runs (12 atoms, spin-polarised): 2.7 min (500 k-points) and 7.5 min (1,008 k-points) on 16 vCPUs (AMD EPYC).", "r²SCAN single point (12 atoms, 500 k-points, spin-polarised): 3.4 min on 16 vCPUs (AMD EPYC).", "Together these used 3.6 vCPU-hours."]}}